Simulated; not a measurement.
{"formula": "Sr2PuRuO6", "space_group": "P2_1/c", "property": "relaxed structure and formation energy", "method": {"name": "r²SCAN+U (U = 1 eV on Pu)", "program": "dft", "known_error": "On 18 oxides and halides of Np and Pu in our tests, each left out of the fit of its elements' energies, it missed measured formation enthalpies by 0.04 eV per atom on average, but, partly against estimated enthalpies, it put some halides 0.05 to 0.27 too low."}, "notes": ["A learned potential took the relaxation's first steps, and DFT finished it. No distortion of lower symmetry was looked for, except any that an order of spins or orbitals brings, so the crystal may be unstable against one.", "The values with spin–orbit coupling rest on a further run, with no atom moved and the spins started along c. All the others leave it out.", "The hull is built from a list of measured and predicted phases of these elements, in the same method. Most of those were relaxed by a learned potential and then loosely by DFT, which in a few left the potential's cell as it was.", "The energies of the metals with a U, and of O₂, F₂ and Cl₂, each have a shift that is fitted to measured formation enthalpies.", "The density takes Pu's mass number as 244.", "A label such as O1 counts that element's sites, in the structure's order.", "The formation energy is relative to fcc Sr (ferromagnetic in r²SCAN, unlike the real metal; the moments lower that metal by about 8 meV per Sr atom), Pu's fitted energy, hcp Ru and O₂'s fitted energy.", "Our list of phases has no other structure of this formula, so none was compared.", "The moments on plutonium are the spins alone, without the orbital moment, which opposes the spin and is usually as large or larger. The real moments on plutonium, and their order, may be quite different, or they may vanish.", "Plutonium has no stable isotope, so this crystal is radioactive.", "The formation energy isn't corrected for spin–orbit coupling.", "The magnetic orders were compared without spin–orbit coupling, which is strong on Ru, and can change which is lowest.", "r²SCAN+U can choose the wrong magnetic order, or give one to a crystal that really has none."], "caution": "Some of these results are doubtful; see the notes after them.", "values": {"formation_energy_eV_per_atom": -2.754, "energy_above_hull_meV_per_atom": 38, "band_gap_eV": 0.19, "gap_is_direct": false, "least_direct_gap_eV": 0.33, "density_g_per_cm3": 7.36, "volume_Å3_per_atom": 13.91, "magnetic_order": "ferrimagnetic", "kind_of_order_is_decided_in_this_method": true, "net_moment_μB_per_formula_unit": 2.0, "band_gap_with_spin_orbit_eV": 0.16, "dimensions_of_bonding": 3, "is_polar": false, "nearest_neighbours_Å": {"Ru–O": 1.97, "Pu–O": 2.18, "Sr–O": 2.53}, "neighbours": {"Sr": "10 O (8 at 2.53 to 2.91 and 2 at 3.27 to 3.29 Å) [2 more O at 3.49 to 3.51 Å]", "Pu": "6 O (2 at 2.18, 2 at 2.20 and 2 at 2.24 Å) [PuO₆ octahedron]", "Ru": "6 O (2 at 1.97, 2 at 2.02 and 2 at 2.03 Å) [RuO₆ octahedron]", "O1": "1 Ru at 2.03 Å, 1 Pu at 2.20 Å and 4 Sr (2 at 2.53 to 2.64 and 2 at 3.27 to 3.29 Å)", "O2": "1 Ru at 2.02 Å, 1 Pu at 2.18 Å and 3 Sr (1 at 2.55, 1 at 2.78 and 1 at 2.91 Å)", "O3": "1 Ru at 1.97 Å, 1 Pu at 2.24 Å and 3 Sr (1 at 2.56, 1 at 2.78 and 1 at 2.90 Å)"}, "shortest_distances_of_other_pairs_Å": {"Sr–Ru": 3.4, "Sr–Pu": 3.4}, "lowest_mixture_of_other_formulas": [{"formula": "Sr2RuO4", "space_group": "Cmce", "share_of_atoms": 0.7, "formation_energy_eV_per_atom": -2.441, "structure_is_by_analogy": true}, {"formula": "PuO2", "space_group": "Fm-3m", "share_of_atoms": 0.3, "formation_energy_eV_per_atom": -3.613, "structure_is_from": "the Materials Project"}], "energy_above_that_mixture_meV_per_atom": 38}, "structure": {"cell": {"a": 5.785, "b": 5.826, "c": 10.056, "beta": 124.82}, "sites": [["Sr", "4e", 0.2584, 0.0366, 0.75], ["Pu", "2a", 0, 0, 0], ["Ru", "2d", 0.5, 0, 0.5], ["O", "4e", 0.1859, 0.0184, 0.2608], ["O", "4e", 0.2626, 0.7037, 0.0398], ["O", "4e", 0.3466, 0.2293, 0.0414]], "relaxed_in": "r²SCAN+U (U = 1 eV on Pu)", "before_relaxation": {"source": "a calculated one from the Alexandria database", "space_group": "P2_1/c", "cell": {"a": 5.815, "b": 5.845, "c": 10.05, "beta": 125.07}, "sites": [["Sr", "4e", 0.2584, 0.0329, 0.7511], ["Pu", "2a", 0, 0, 0], ["Ru", "2d", 0.5, 0, 0.5], ["O", "4e", 0.1863, 0.0149, 0.2573], ["O", "4e", 0.2605, 0.7091, 0.0375], ["O", "4e", 0.3293, 0.2225, 0.0372]]}}, "notes_on_the_results": {"notes": ["Through its 10 O, Sr shares faces with 2 Sr, 2 Pu and 2 Ru, edges with 4 Sr, 2 Pu and 2 Ru, and corners with 8 Sr. Through its 6 O, Pu shares faces with 4 Sr, edges with 4 Sr, and corners with 6 Ru. Through its 6 O, Ru shares faces with 4 Sr, edges with 4 Sr, and corners with 6 Pu.", "Occupations of the f shells' natural orbitals, out of 1 for each spin, with U = 1 eV on Pu: Pu, majority 0.98 × 3, 0.97, 0.22, 0.17, 0.13 and minority 0.12 × 2, 0.11, 0.06, 0.05 × 2, 0.00. These 5f orbitals are found without spin–orbit coupling, which would mix them, so the real states are combinations of them.", "The electrons with a U may settle in several states, and this is the lowest that a search found in this cell.", "The band gap is indirect, from a point near k = (0.49, 0.38, 0.02) to Γ. Both edges of the gap belong to the majority spin. The least direct gap within one spin lies at a point near k = (0.04, 0.01, −0.4). Here k is in the reciprocal axes of the conventional cell.", "Spin–orbit coupling changes the gap by at most a third, and on average narrows the direct gaps by under a third of the least one, so the bands are taken not to be inverted by it.", "The crystal has moments on Ru, which has no U, and in our tests on such compounds so narrow a gap in r²SCAN+U was typically a seventh of HSE06's."]}, "run_times": {"relaxation_and_ground_state": ["The learned potential PET-OMat, first guess at the structure, which DFT may not use (20 atoms): 8 s on 4 vCPUs (AMD EPYC).", "r²SCAN+U single point, 4 runs (20 atoms, spin-polarised): from 22 s (24 k-points, light settings) to 3.8 min (36 k-points) on 4 vCPUs (Intel Xeon), summing to 6.2 min.", "r²SCAN+U single point, 22 runs (spin-polarised): from 11 s (20 atoms, 72 k-points, light settings) to 2.1 min (20 atoms, 192 k-points) on 16 vCPUs, summing to 22 min.", "r²SCAN+U search for the lowest filling of the orbitals, 2 runs (20 atoms, 8 k-points, spin-polarised, light settings): 21 s to 2.6 min each on 4 vCPUs (Intel Xeon).", "r²SCAN+U relaxation (20 atoms, 150 k-points, spin-polarised, 9 steps): 7.2 min on 16 vCPUs (Intel Xeon).", "r²SCAN+U single point with band energies, 4 runs (20 atoms, spin-polarised): from 34 s (48 k-points, bands at 22 k-points) to 74 s (150 k-points, bands at 152 k-points) on 16 vCPUs, summing to 3.6 min.", "r²SCAN+U+SOC single point with band energies, 2 runs (20 atoms, 48 k-points): 6.5 min (bands at 22 k-points) and 25 min (with a search for the band edges over many further k-points) on 16 vCPUs (Intel Xeon).", "Together these used 18 vCPU-hours."]}}